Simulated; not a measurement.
{"formula": "RbGe3TaO9", "space_group": "P-6c2", "property": "vacancy", "of": {"defect": "Rb vacancy", "charge": 0}, "method": {"name": "r²SCAN supercell, relaxed in a fixed cell", "program": "dft", "known_error": "In 25 pure metals the vacancy's energy was 0.3 eV from the measured one on average and up to 1.1 eV off, and five vacancies other than O's in compounds with a gap were 0.2 to 1.1 eV too low; no alloy or metallic compound was checked, and of magnetic compounds only two oxides, whose O vacancies were 0.3 and 0.9 eV too high."}, "notes": ["It is in a supercell of 84 atoms that repeats every 10.2 Å.", "In the compound the chemical potential of Rb is at most its element's, and wherever it is lower, the vacancy costs less by as much.", "Only the neutral defect was calculated, though in a crystal with a gap a charged one may cost less.", "The values leave out spin–orbit coupling.", "The remaining notes are on the crystal's structure and ground state.", "In a wide-gap oxide of Ti, V, Nb, Ta, Mo or W, the gap in r²SCAN is typically 0 to 15% below the measured edge of absorption, by our tests."], "caution": "Some of these results are doubtful; see the notes after them.", "values": {"formation_energy_with_its_atom_put_in_its_element_eV": 6.31, "the_same_with_no_atom_moved_eV": 6.56, "element_as": "bcc Rb (space group Im-3m)", "change_of_net_moment_muB": 1.0}, "structure": {"cell": {"a": 7.071, "c": 10.194}, "sites": [["Rb", "2a", 0, 0, 0], ["Ge", "6k", 0.4539, 0.0441, 0.25], ["Ta", "2c", "1/3", "2/3", 0], ["O", "6k", 0.4031, 0.2641, 0.25], ["O", "12l", 0.1059, 0.4355, 0.1104]], "relaxed_in": "r²SCAN", "starting_structure": "a measured one from the Crystallography Open Database"}, "ground_state": {"method": "r²SCAN", "program": "dft", "energy_above_hull_meV_per_atom": 7, "magnetic_order": "none"}, "notes_on_the_results": {"notes": ["Relaxing moves the nearest atoms: 12 O by 0.08 Å outwards.", "The crystal's gap in r²SCAN is 4.35 eV, and the vacancy leaves 1.0 holes in the valence band or near it.", "Many real oxides, nitrides and halides trap a hole on one or two anions beside a cation's vacancy, and a functional without exact exchange tends to spread it. So such a vacancy's empty levels may lie much deeper in the gap, and nothing here shows that it is a shallow acceptor.", "One Rb lies 8.7 Å away, about as far as the supercell reaches, yet its bond to one O, which is 5.4 Å from the defect, goes from 3.51 to 3.38 Å. So the distortion may be that of the defect and its copies together, and a lone one's may differ. A learned potential (PET-OMat) gave DFT its first guess, and found no other low minimum by pushing the atoms around this vacancy."]}, "run_times": {"this_property": ["The learned potential PET-OMat, relaxations of a supercell with a vacancy (83 atoms, 1 defect position): 3.7 min on 16 vCPUs (AMD EPYC).", "r²SCAN relaxation in a fixed cell, 3 runs (2×2×2 k-mesh): from 20 s (83 atoms, 7 steps) to 60 s (83 atoms, spin-polarised, 9 steps) on 16 vCPUs (AMD EPYC), summing to 1.9 min.", "r²SCAN single point, 5 runs: from 23 s (83 atoms, 2×2×2 k-mesh, spin-polarised) to 66 s (83 atoms, 3×3×3 k-mesh, spin-polarised) on 16 vCPUs (AMD EPYC), summing to 3.2 min.", "r²SCAN single point, 2 runs (28 atoms): 15 s (24 k-points) and 24 s (81 k-points) on 4 vCPUs (AMD EPYC).", "Together these used 2.4 vCPU-hours.", "Its runs, timed or not, include those on the perfect crystal, but not any shared ones behind its element's energy."]}}